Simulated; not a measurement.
{"formula": "Mo3Rh3Pt2", "space_group": "Pmmm", "property": "Bader charges", "method": {"name": "r²SCAN, with Bader's analysis of the density", "program": "our DFT code", "known_error": "In our tests on over 100 crystals, our DFT code's and VASP's mean charges of an element differed by 0.01 e in the median, and by about 0.3 e at most, in perchlorates, where our DFT code's match a calculation with all the electrons."}, "notes": ["Sites are numbered by element in the order of the structure's list, and are given only where an element's atoms differ by 0.05 e or more.", "A Bader charge is not an oxidation state: in a salt it's usually smaller, and in an alloy it also counts how the atoms share the space.", "Our own script averages the atoms' charges, and gives any maximum of the density on a bond between two like atoms of a non-metal or metalloid to those atoms.", "Electrons between the atoms, as in an electride, count as an atom's unless the density has a maximum there.", "The values leave out spin–orbit coupling."], "structure": {"cell": {"a": 3.859, "b": 3.981, "c": 7.611}, "sites": [["Mo", "1a", 0, 0, 0], ["Mo", "2s", 0.5, 0, 0.2477], ["Rh", "1c", 0, 0, 0.5], ["Rh", "1f", 0.5, 0.5, 0], ["Rh", "1h", 0.5, 0.5, 0.5], ["Pt", "2r", 0, 0.5, 0.25]], "relaxed_in": "r²SCAN", "starting_structure": "a calculated one from the Alexandria database"}, "values": {"mean_charges_e": {"Mo": 0.86, "Rh": -0.31, "Pt": -0.83}, "charges_of_unlike_sites_e": {"Mo1": 0.73, "Mo2": 0.93, "Rh1": -0.23, "Rh2": -0.47, "Rh3": -0.22}, "mean_basin_volumes_Å3": {"Mo": 13.0, "Rh": 14.6, "Pt": 17.1}}, "ground_state": {"method": "r²SCAN", "program": "our DFT code", "energy_above_hull_meV_per_atom": 63, "magnetic_order": "none"}, "run_times": {"this_property": ["Our DFT code, r²SCAN single point with Bader charges (8 atoms, 800 k-points): 35 s on 4 vCPUs (AMD EPYC)."]}}